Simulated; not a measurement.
{"material": "amorphous Si₅₆B₂₄Sr₂₀ oxide", "nominal_atomic_percent": {"B": 8.96, "O": 62.69, "Si": 20.9, "Sr": 7.46}, "how_its_cells_were_made": "The learned potential PET-MAD-S 1.6 cooled 6 melts of about 100 atoms (starting temperature 4100 to 4300 K) at 110 to 120 K/ps, with its pressure corrected to DFT's, to 45% of their starting temperature, and then to 300 K in a few ps. VASP, in r²SCAN+rVV10 without spin, then relaxed each glass's atoms and volume at 0 K. Springs kept the hot anions from pairing. So fast a quench leaves more disorder than a real glass has, and the composition may really crystallise or unmix.", "cell": "Number 6 of 6. One cell's values scatter about the glass's.", "atoms_in_the_cell": {"B": 10, "O": 64, "Si": 21, "Sr": 7}, "structure": {"method": "A learned potential's quench, last relaxed in r²SCAN+rVV10 by our DFT code.", "cubic_cell_side_angstrom": 11.172, "positions_angstrom": {"B": [[9.68, 1.77, 10.78], [7.06, 6.3, 6.03], [4.26, 5.91, 9.16], [9.25, 5.17, 5.06], [10.2, 9.88, 8.07], [0.18, 10.33, 5.71], [6.14, 8.47, 7.03], [1.57, 7.63, 9.38], [7.26, 10.42, 6.25], [7.22, 6.95, 3.58]], "O": [[4.25, 7.79, 1.05], [4.48, 8.63, 3.53], [2.41, 7.57, 10.45], [4.14, 6.09, 3.12], [2.21, 9.94, 2.86], [9.45, 5.29, 10.13], [1.22, 8.88, 8.89], [7.94, 9.9, 10.53], [6.51, 6.57, 4.7], [6.98, 4.31, 0.3], [10.46, 9.93, 6.7], [4.82, 8.33, 6.99], [7.03, 10.96, 1.63], [6.09, 4.29, 2.77], [3.16, 1.28, 6.84], [4.4, 1.93, 9.65], [1.53, 4.17, 4.09], [3.68, 3.48, 2.8], [2.05, 0.26, 9.46], [8.53, 7.02, 3.42], [7.15, 0.66, 6.41], [2.61, 3.65, 8.57], [4.56, 4.4, 5.05], [7.14, 7.52, 6.82], [10.6, 5.43, 5.16], [6.27, 1.05, 3.91], [0.11, 4.04, 0.36], [0.12, 8.54, 2.2], [0.1, 2.96, 5.98], [8.77, 4.34, 4.09], [10.53, 2.91, 2.74], [4.77, 4.66, 9.51], [1.61, 5.13, 6.55], [4.81, 7.0, 9.78], [0.39, 4.24, 8.78], [10.75, 1.53, 0.47], [4.51, 11.07, 2.41], [1.68, 7.78, 4.37], [1.05, 6.54, 8.78], [9.94, 8.28, 11.08], [8.07, 2.77, 2.13], [3.61, 10.64, 4.96], [6.64, 9.77, 7.33], [1.66, 2.43, 1.86], [7.72, 7.34, 10.1], [8.46, 5.8, 5.98], [9.37, 8.9, 8.51], [8.76, 1.72, 4.44], [6.25, 5.33, 6.77], [6.43, 7.22, 2.42], [3.3, 5.99, 8.2], [5.71, 2.02, 1.44], [4.16, 9.65, 10.33], [5.03, 3.17, 7.42], [8.51, 1.14, 10.99], [7.8, 9.86, 5.2], [10.76, 10.81, 8.92], [6.77, 3.04, 5.5], [9.57, 10.38, 1.39], [9.84, 2.68, 9.78], [0.73, 10.04, 0.1], [11.17, 9.76, 4.48], [1.16, 0.03, 5.99], [2.39, 1.62, 4.22]], "Si": [[4.67, 4.58, 3.42], [10.54, 4.19, 10.03], [8.25, 10.89, 0.58], [1.77, 5.11, 8.21], [1.06, 8.91, 3.49], [7.27, 1.56, 5.08], [4.18, 3.26, 8.82], [10.7, 9.31, 0.92], [3.95, 8.11, 10.65], [2.63, 0.67, 5.51], [5.95, 0.71, 2.38], [3.71, 10.06, 3.45], [9.06, 2.92, 3.4], [5.65, 3.95, 6.18], [4.83, 7.43, 2.48], [2.25, 2.95, 3.33], [0.99, 10.29, 9.68], [0.15, 2.76, 1.35], [0.62, 4.34, 5.48], [6.68, 3.39, 1.52], [8.69, 8.56, 9.99]], "Sr": [[3.46, 6.87, 5.7], [7.25, 5.26, 9.17], [8.53, 6.23, 1.03], [4.51, 10.88, 8.19], [3.36, 0.73, 0.25], [0.88, 1.89, 7.93], [9.32, 8.1, 5.45]]}}, "density": {"method": "The volume that VASP's r²SCAN+rVV10 gave after the learned potential's quench.", "known_error": "It was 4% from the measured density (root mean square) in 45 oxide glasses and dense films.", "g_per_cm3": 2.78}, "thermal_conductivity": {"method": "Calculated by the harmonic theory of Allen and Feldman, in r²SCAN+rVV10 without spin, by our plane-wave PAW DFT code. That relaxed the cell's atoms again at its volume, to 0.003 eV/Å, and found its force constants by perturbation theory, at 500 eV and Γ. They were interpolated to 4×4×4 wavevectors, with the long-ranged forces of the Born charges. A mode's diffusivity sums its couplings to the others by the heat flux, and we gave that sum's delta function a Gaussian's standard deviation of 1.5 meV, which is four spacings of the lower half of the modes. The modes have Bose–Einstein statistics, and the structure is frozen at every temperature. Anharmonicity, the long free paths of sound waves, any electrons' heat and a film's interfaces are left out.", "known_error": "It usually reads low, and it failed its check on films. For about 55 bulk oxide glasses at room temperature, it gave a median 0.8 of the measured value, and 0.65 to 1.1 for eight in ten. About a quarter of those were measured as diffusivities, which we multiplied by our own heat capacities. For 19 oxide and nitride films the median was 0.8 too, but that range was 0.5 to 1.6, and it predicted the changes between one laboratory's films no better than assuming none. In–Zn and In–Ga–Zn oxides read 0.45 to 0.75, and no oxide of Hf or Zr could be checked. Other temperatures are nearly unchecked, and the cold values can be much lower still, as Si₃N₄'s was at 100 K.", "at_300_k_w_per_m_k": 0.707, "along_x_y_and_z_at_300_k_w_per_m_k": [0.674, 0.76, 0.687], "by_temperature_w_per_m_k": {"100 K": 0.377, "150 K": 0.502, "200 K": 0.591, "250 K": 0.657, "300 K": 0.707, "400 K": 0.779, "500 K": 0.825, "600 K": 0.857}}, "dielectric_response": {"method": "Perturbation theory in r²SCAN+rVV10 by our DFT code, on a shifted 2×2×2 mesh, with the ions' part from the harmonic modes at Γ. One soft mode can dominate that part in a cell.", "known_error": "These weren't themselves checked against measurements. In 356 oxide cells both constants were a median 2% above those of a method in VASP, whose static constant erred by about 25% against measured oxides. That one was 1.6 to 1.8 times too high for five of nine films with much La or Zr, and only 0.4 to 0.6 of the four highest measured constants, those of Nb₂O₅, SrTa₂O₆, LaLuO₃ and a bismuth borate.", "electronic_dielectric_constant": 2.4, "static_dielectric_constant": 5.69, "mean_born_charges_e": {"B": 2.16, "O": -1.65, "Si": 3.2, "Sr": 2.44}}, "run_times": ["r²SCAN+rVV10 relaxation, perturbation theory with a field and Allen–Feldman sums in our DFT code (102 atoms): 477 s on 16 vCPUs (AMD EPYC)."]}